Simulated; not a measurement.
{"formula": "Rb2NbCl4F2", "space_group": "C2/m", "property": "refractive index and optical absorption", "method": {"name": "r²SCAN+rVV10 by independent particles, moved to HSE06's gap, without excitons, local fields, phonons or spin–orbit coupling", "program": "dft", "known_error": "We have no test on magnets, and in our tests on 54 other crystals with direct gaps over 1.2 eV, it missed the refractive index measured below the gap by 3% on average."}, "notes": ["In a magnet one shift for all transitions is crude, and those within an ion's own shell, which colour many such crystals, are missing.", "The onsets share the error of HSE06's gap. In our one test on a magnet of a 4d or 5d metal HSE06's gap was about 2 eV wider than the measured one, and in 44 magnetic insulators of 3d metals it missed by 0.7 eV on average.", "The remaining notes are on the crystal's structure and ground state.", "Without a U, the gap in r²SCAN+rVV10 of a compound with moments on an open d shell can be several times too narrow.", "r²SCAN+rVV10 can choose the wrong magnetic order, or give one to a crystal that really has none."], "caution": "Some of these results are doubtful; see the notes after them.", "structure": {"cell": {"a": 8.945, "b": 10.079, "c": 6.751, "beta": 131.69}, "sites": [["Rb", "4g", 0, 0.2819, 0], ["Nb", "2c", 0, 0, 0.5], ["Cl", "4h", 0, 0.2439, 0.5], ["Cl", "4i", 0.1932, 0, 0.9791], ["F", "4i", 0.2502, 0, 0.5831]], "relaxed_in": "r²SCAN+rVV10", "starting_structure": "a calculated one, made by putting other elements into a structure from the Materials Project or the Crystallography Open Database and relaxing it with the learned potential PET-OMat"}, "values": {"refractive_index_at_long_wavelengths": 1.69, "electronic_permittivity": 2.85, "refractive_index_at_589_nm": 1.72, "refractive_index_at_589_nm_by_polarisation": {"at 7° from a": 1.65, "along b": 1.75, "nearly perpendicular to the ab plane": 1.76}, "birefringence_at_long_wavelengths": 0.093, "birefringence_at_589_nm": 0.111, "abbe_number": null, "onset_of_direct_absorption_at_1_per_μm_eV": 3.11, "onset_above_band_gap_eV": 0.55, "onset_of_direct_absorption_at_10_per_μm_eV": 3.23, "direct_absorption_at_589_nm_per_μm": 0, "efficiency_of_an_ideal_solar_cell_0.5_μm_thick_by_direct_absorption_percent": 1.6}, "ground_state": {"method": "r²SCAN+rVV10", "program": "dft", "energy_above_hull_meV_per_atom": 0, "magnetic_order": "antiferromagnetic"}, "notes_on_the_results": {"notes": ["Every transition is moved up by 1.28 eV, which makes the least direct gap 2.57 eV, as in HSE06. That is also its band gap.", "The transition across r²SCAN+rVV10's least direct gap is forbidden or nearly so: its Kane energy 2|p|²/m is under 0.01 eV. No transition at that point up to 3.0 eV higher has a mean Kane energy of 1 eV.", "Direct absorption that is under 1 per μm, but can still matter in a thick piece, begins at the least direct gap of 2.57 eV.", "Some polarisation reaches 1 per μm at 3.08 eV, but from 3.32 to 5.30 eV none does, and only at 5.42 eV do they all. The first polarisation lies along b and the last at 6° from a, 90° apart. In between, the strongest absorption falls back to 0.00 per μm, at 3.44 eV.", "Up to 10 eV, the mean ε₂, smoothed by 0.1 eV, has peaks of 0.41 at 3.2 eV, 2.7 at 6.0 eV, 3.8 at 8.4 eV and 3.3 at 8.8 eV.", "The mean index rises by 0.0273 from 656 to 486 nm, for an Abbe number of 26.3, which doesn't count, since the crystal absorbs at or near those wavelengths.", "Sunlight (AM1.5G) offers 5.4 mA/cm² above the band gap of 2.57 eV, of which a film 500 nm thick on a mirror, with no reflection at its front, absorbs 0.8. With only the radiative loss of a perfect absorber with that gap, a film's efficiency would be 1.6%.", "A weaker band lies below the main absorption, and the onset at 1 per μm may be either's."]}, "run_times": {"this_property": ["HSE06 single point with band energies (18 atoms, 16 k-points, bands at 4 k-points, spin-polarised): 35 s on 16 vCPUs (Intel Xeon).", "r²SCAN+rVV10 single point with independent-particle optics (18 atoms, 96 k-points, 48-point k-mesh for the optics, 166 bands, k·p interpolation between the k-points, spin-polarised): 51 s on 16 vCPUs (AMD EPYC).", "r²SCAN+rVV10 single point with independent-particle optics (18 atoms, 96 k-points, 1 k-point for the optics, 38 empty bands, spin-polarised): 58 s on 16 vCPUs (Intel Xeon).", "Together these used 38 vCPU-minutes."]}}